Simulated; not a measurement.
{"formula": "SnS", "space_group": "Pnma", "property": "sound speeds, the Debye temperature, and rough estimates of the thermal conductivity", "method": {"name": "Christoffel's equation for sound, starting from the crystal as relaxed in PBE", "program": "dft", "run_in": "PBE", "by_quantity": ["Debye temperature, longitudinal speed of sound, transverse speed of sound: PBE, from the elastic constants"], "in_general": "The elastic constants, from strained cells in the ground state's own method, give the speeds and the Debye temperature. Cahill's model gives the conductivity of a glass, and Slack's formula a rough one for the crystal, with no scattering calculated and the anharmonicity guessed from Poisson's ratio. In our test on 51 measured crystals, with r²SCAN's elastic constants, Slack's was typically off by a factor of 2.6, either way. The ground state's own program gives the stresses. Our own scripts fit the elastic constants to them, and apply the published formulas.", "caveats": ["PBE has no long-range dispersion forces, so any speed that rests on contacts between neutral layers, chains or molecules is unsure."]}, "notes": ["PBE has no long-range dispersion forces, so any speed that rests on contacts between neutral layers, chains or molecules is unsure."], "values": {"longitudinal_sound_speed_of_a_polycrystal_in_km/s": 3.06, "shear_sound_speed_of_a_polycrystal_in_km/s": 1.83, "Debye_mean_of_the_sound_speeds_in_km/s": 1.99, "highest_sound_speed_in_any_direction_in_km/s": 3.89, "lowest_sound_speed_in_any_direction_in_km/s": 1.29, "acoustic_impedance_of_a_polycrystal_in_MRayl": 15.0, "Debye_temperature_from_the_elastic_constants_in_K": 200, "least_lattice_thermal_conductivity_at_300_K_by_Cahill's_model_in_W/(m_K)": 0.42, "lattice_thermal_conductivity_at_300_K_by_Slack's_formula_in_W/(m_K)": 2.6}, "structure": {"cell": {"a": 11.442, "b": 4.021, "c": 4.46}, "sites": [["Sn", "4c", 0.1215, 0.25, 0.1309], ["S", "4c", 0.3499, 0.25, 0.0227]], "relaxed_in": "PBE", "starting_structure": "a measured one from the Crystallography Open Database"}, "notes_on_the_results": {"notes": ["Sound, from the elastic constants by the DFT code's PBE: in a polycrystal 3.06 km/s lengthwise and 1.83 in shear, from a bulk modulus of 23.9 GPa, a shear modulus of 16.4 GPa and a density of 4.88 g/cm³. Its acoustic impedance is 15.0 MRayl.", "The three waves' speeds in km/s are 2.72, 1.94 and 1.92 along a; 3.81, 2.45 and 1.94 along b; 2.45, 2.38 and 1.92 along c. Over all directions they range from 1.29 to 3.89.", "Debye temperature: 200 K, from a mean speed of 1.99 km/s, which is over the single crystal's directions and weights the slowest waves most.", "Cahill's model gives 0.42 W/(m K) at 300 K for the conductivity that its lattice would have as a glass, which is roughly the least that it could have.", "Slack's formula gives 2.6 W/(m K) at 300 K, for 8 atoms in the primitive cell and a Grüneisen parameter of 1.37, which is only guessed from Poisson's ratio, 0.22. No scattering of phonons was calculated."]}, "run_times": {"this_calculation": ["PBE relaxation in a fixed cell for the elastic constants, 7 runs (8 atoms, 100 k-points): from 11 s (3 steps) to 42 s (5 steps) on 4 vCPUs, summing to 3.6 min."]}}